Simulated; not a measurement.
{"material": "amorphous B₀.₈Si₀.₂O₁.₆ on 4H-SiC", "family": "amorphous insulators on GaN and silicon carbide", "design": {"channel": "4H-SiC", "host": "B", "guest": "Si", "share": 0.2, "nitrogen": 0}, "what": "one periodic stack of amorphous B₀.₈Si₀.₂O₁.₆ and 4H-SiC(0001), with two interfaces", "formula": "B36C120H24O84Si129", "method": "Quenched from the melt with the learned potential PET-MAD, and partly relaxed in r²SCAN with the channel's inner planes held. The barriers use this stack's line-up, HSE06 edges for the channel, and dielectric-dependent PBE0 edges for the vibrating glass. The channel is two mirrored halves, whose backs are capped with hydrogen and face each other across a gap.", "check_against_measurements": {"summary": "Barriers for holes were compared with 18 photoemission values from three groups, mostly of simple oxides on GaN. A change of insulator within one group's values was 0.63 eV off, against 1.03 eV for predicting no change, but among the metal oxides alone it was hardly better than predicting no change. Barriers for electrons failed the same check (1.6 eV off, no better than no change), and oxynitrides, the interface's own dipole and the other properties are unchecked.", "properties": {"barrier for holes": {"bar": "missed, with an error in a change of 0.63 eV, where 0.5 was allowed and predicting no change gives 1.03", "least_change_taken_as_resolved": "0.65 eV"}}, "failed": {"barrier for electrons": "an error in a change of 1.63 eV, against a bar of 0.50 and 1.60 for predicting no change"}}, "known_limit": "Against 12 measured cases on GaN and SiC, ten of this method's conduction edges were within about 0.8 eV, as often high as low. MgO's was about 3 eV too low, and that of an oxide of Al and Ti 1.5 eV too high. So a change in the barrier for electrons between insulators was no better than predicting none.", "caveats": ["By our own rule, a cell is partly crystallised if its cations' strongest Bragg peak is over half a perfect crystal's. Glassy ones have 0.15 to 0.4 of it, and some lie between.", "The hybrid's gaps of these glasses can miss those of real films by about 2 eV either way. Silica's is 9.9 eV against a measured 8.9 (Afanas'ev and Stesmans, 2000), and MgO's barriers on GaN are 2.3 eV for holes and 0.1 for electrons, against a measured 1.2 and 2.8 (Supardan and colleagues, 2019)."], "quench_ps": 13.8, "partly_crystallised": false, "strongest_bragg_peak_of_the_cations": 0.142, "barriers_ev": {"electrons": 3.341, "holes": 3.906}, "r2scan_gap_at_one_k_point_ev": 2.749, "largest_force_left_ev_angstrom": 0.13, "structure_from_learned_potential": {"lattice_angstrom": [[9.228, 5.328, 0.0], [-9.228, 5.328, 0.0], [0.0, 0.0, 46.366]], "sites_fractional": [["Si", 0.0039, 0.5105, 0.592], ["Si", 0.165, 0.8317, 0.5901], ["Si", 0.9971, 0.9955, 0.5896], ["Si", 0.1585, 0.3291, 0.5914], ["Si", 0.3363, 0.6684, 0.5911], ["Si", 0.33, 0.1662, 0.5901], ["Si", 0.4971, 0.5015, 0.5908], ["Si", 0.6661, 0.8347, 0.5896], ["Si", 0.4967, 0.0014, 0.5907], ["Si", 0.6681, 0.3366, 0.5912], ["Si", 0.8235, 0.6563, 0.5923], ["Si", 0.8366, 0.1711, 0.5911], ["C", 0.1706, 0.6687, 0.5772], ["C", 0.33, 0.9996, 0.577], ["C", 0.1632, 0.1655, 0.5771], ["C", 0.3283, 0.4967, 0.5781], ["C", 0.4995, 0.8357, 0.577], ["C", 0.4996, 0.3347, 0.5781], ["C", 0.665, 0.666, 0.577], ["C", 0.8327, 0.002, 0.5773], ["C", 0.6668, 0.1683, 0.5787], ["C", 0.834, 0.4997, 0.5773], ["C", 0.9938, 0.8259, 0.578], ["C", 0.9992, 0.3397, 0.5778], ["Si", 0.1675, 0.6666, 0.5366], ["Si", 0.3325, 0.9996, 0.5365], ["Si", 0.1661, 0.1666, 0.5365], ["Si", 0.332, 0.4991, 0.537], ["Si", 0.4996, 0.8337, 0.5365], ["Si", 0.5001, 0.334, 0.5369], ["Si", 0.6668, 0.6664, 0.5366], ["Si", 0.8331, 0.0004, 0.5366], ["Si", 0.667, 0.1672, 0.5371], ["Si", 0.8337, 0.5, 0.5368], ["Si", 0.9982, 0.8312, 0.5369], ["Si", 0.9999, 0.3351, 0.537], ["C", 0.1667, 0.5, 0.5233], ["C", 0.3333, 0.8333, 0.5233], ["C", 0.1667, 1.0, 0.5233], ["C", 0.3333, 0.3333, 0.5233], ["C", 0.5, 0.6667, 0.5233], ["C", 0.5, 0.1667, 0.5233], ["C", 0.6667, 0.5, 0.5233], ["C", 0.8333, 0.8333, 0.5233], ["C", 0.6667, 1.0, 0.5233], ["C", 0.8333, 0.3333, 0.5233], ["C", 0.0, 0.6667, 0.5233], ["C", 0.0, 0.1667, 0.5233], ["Si", 0.1667, 0.5, 0.4824], ["Si", 0.3333, 0.8333, 0.4824], ["Si", 0.1667, 1.0, 0.4824], ["Si", 0.3333, 0.3333, 0.4824], ["Si", 0.5, 0.6667, 0.4824], ["Si", 0.5, 0.1667, 0.4824], ["Si", 0.6667, 0.5, 0.4824], ["Si", 0.8333, 0.8333, 0.4824], ["Si", 0.6667, 1.0, 0.4824], ["Si", 0.8333, 0.3333, 0.4824], ["Si", 0.0, 0.6667, 0.4824], ["Si", 0.0, 0.1667, 0.4824], ["C", 0.1667, 0.6667, 0.4688], ["C", 0.3333, 0.0, 0.4688], ["C", 0.1667, 0.1667, 0.4688], ["C", 0.3333, 0.5, 0.4688], ["C", 0.5, 0.8333, 0.4688], ["C", 0.5, 0.3333, 0.4688], ["C", 0.6667, 0.6667, 0.4688], ["C", 0.8333, 0.0, 0.4688], ["C", 0.6667, 0.1667, 0.4688], ["C", 0.8333, 0.5, 0.4688], ["C", 0.0, 0.8333, 0.4688], ["C", 0.0, 0.3333, 0.4688], ["Si", 0.1667, 0.6667, 0.4281], ["Si", 0.3333, 0.0, 0.4281], ["Si", 0.1667, 0.1667, 0.4281], ["Si", 0.3333, 0.5, 0.4281], ["Si", 0.5, 0.8333, 0.4281], ["Si", 0.5, 0.3333, 0.4281], ["Si", 0.6667, 0.6667, 0.4281], ["Si", 0.8333, 0.0, 0.4281], ["Si", 0.6667, 0.1667, 0.4281], ["Si", 0.8333, 0.5, 0.4281], ["Si", 0.0, 0.8333, 0.4281], ["Si", 0.0, 0.3333, 0.4281], ["C", 1.0, 0.5, 0.4147], ["C", 0.1667, 0.8333, 0.4147], ["C", 0.0, 0.0, 0.4147], ["C", 0.1667, 0.3333, 0.4147], ["C", 0.3333, 0.6667, 0.4147], ["C", 0.3333, 0.1667, 0.4147], ["C", 0.5, 0.5, 0.4147], ["C", 0.6667, 0.8333, 0.4147], ["C", 0.5, 1.0, 0.4147], ["C", 0.6667, 0.3333, 0.4147], ["C", 0.8333, 0.6667, 0.4147], ["C", 0.8333, 0.1667, 0.4147], ["Si", 1.0, 0.5, 0.3738], ["Si", 0.1667, 0.8333, 0.3738], ["Si", 0.0, 0.0, 0.3738], ["Si", 0.1667, 0.3333, 0.3738], ["Si", 0.3333, 0.6667, 0.3738], ["Si", 0.3333, 0.1667, 0.3738], ["Si", 0.5, 0.5, 0.3738], ["Si", 0.6667, 0.8333, 0.3738], ["Si", 0.5, 1.0, 0.3738], ["Si", 0.6667, 0.3333, 0.3738], ["Si", 0.8333, 0.6667, 0.3738], ["Si", 0.8333, 0.1667, 0.3738], ["C", 0.1667, 0.6667, 0.3602], ["C", 0.3333, 0.0, 0.3602], ["C", 0.1667, 0.1667, 0.3602], ["C", 0.3333, 0.5, 0.3602], ["C", 0.5, 0.8333, 0.3602], ["C", 0.5, 0.3333, 0.3602], ["C", 0.6667, 0.6667, 0.3602], ["C", 0.8333, 0.0, 0.3602], ["C", 0.6667, 0.1667, 0.3602], ["C", 0.8333, 0.5, 0.3602], ["C", 0.0, 0.8333, 0.3602], ["C", 0.0, 0.3333, 0.3602], ["H", 0.1667, 0.6667, 0.3371], ["H", 0.3333, 0.0, 0.3371], ["H", 0.1667, 0.1667, 0.3371], ["H", 0.3333, 0.5, 0.3371], ["H", 0.5, 0.8333, 0.3371], ["H", 0.5, 0.3333, 0.3371], ["H", 0.6667, 0.6667, 0.3371], ["H", 0.8333, 0.0, 0.3371], ["H", 0.6667, 0.1667, 0.3371], ["H", 0.8333, 0.5, 0.3371], ["H", 0.0, 0.8333, 0.3371], ["H", 0.0, 0.3333, 0.3371], ["Si", 0.0024, 0.4994, 0.0004], ["Si", 0.1574, 0.8326, 0.9999], ["Si", 0.9944, 0.999, 0.0005], ["Si", 0.1604, 0.3361, 0.9994], ["Si", 0.3347, 0.6759, 0.9979], ["Si", 0.3348, 0.1719, 0.9999], ["Si", 0.4967, 0.495, 0.9997], ["Si", 0.6651, 0.8326, 0.0004], ["Si", 0.5014, 0.9997, 0.0], ["Si", 0.6669, 0.3308, 0.0013], ["Si", 0.8301, 0.6675, 0.0005], ["Si", 0.8273, 0.1694, 0.0006], ["C", 0.1666, 0.6695, 0.013], ["C", 0.3308, 0.0002, 0.0117], ["C", 0.1644, 0.1686, 0.0121], ["C", 0.3314, 0.5035, 0.0115], ["C", 0.4999, 0.8337, 0.0136], ["C", 0.5012, 0.3335, 0.0144], ["C", 0.6618, 0.6638, 0.0137], ["C", 0.8299, 0.0025, 0.0136], ["C", 0.6623, 0.1648, 0.015], ["C", 0.8345, 0.5015, 0.0126], ["C", 0.9954, 0.834, 0.0149], ["C", 0.9961, 0.3323, 0.0146], ["Si", 0.167, 0.6672, 0.054], ["Si", 0.333, 0.0001, 0.0537], ["Si", 0.1661, 0.1671, 0.0538], ["Si", 0.3331, 0.5013, 0.0534], ["Si", 0.5, 0.833, 0.0543], ["Si", 0.5004, 0.3334, 0.0546], ["Si", 0.6655, 0.6659, 0.0543], ["Si", 0.8327, 0.0006, 0.0543], ["Si", 0.6657, 0.1659, 0.055], ["Si", 0.8338, 0.5006, 0.0541], ["Si", 0.9992, 0.8334, 0.0548], ["Si", 0.9993, 0.3329, 0.0547], ["C", 0.1667, 0.5, 0.0678], ["C", 0.3333, 0.8333, 0.0678], ["C", 0.1667, 1.0, 0.0678], ["C", 0.3333, 0.3333, 0.0678], ["C", 0.5, 0.6667, 0.0678], ["C", 0.5, 0.1667, 0.0678], ["C", 0.6667, 0.5, 0.0678], ["C", 0.8333, 0.8333, 0.0678], ["C", 0.6667, 1.0, 0.0678], ["C", 0.8333, 0.3333, 0.0678], ["C", 0.0, 0.6667, 0.0678], ["C", 0.0, 0.1667, 0.0678], ["Si", 0.1667, 0.5, 0.1086], ["Si", 0.3333, 0.8333, 0.1086], ["Si", 0.1667, 1.0, 0.1086], ["Si", 0.3333, 0.3333, 0.1086], ["Si", 0.5, 0.6667, 0.1086], ["Si", 0.5, 0.1667, 0.1086], ["Si", 0.6667, 0.5, 0.1086], ["Si", 0.8333, 0.8333, 0.1086], ["Si", 0.6667, 1.0, 0.1086], ["Si", 0.8333, 0.3333, 0.1086], ["Si", 0.0, 0.6667, 0.1086], ["Si", 0.0, 0.1667, 0.1086], ["C", 0.1667, 0.6667, 0.1222], ["C", 0.3333, 0.0, 0.1222], ["C", 0.1667, 0.1667, 0.1222], ["C", 0.3333, 0.5, 0.1222], ["C", 0.5, 0.8333, 0.1222], ["C", 0.5, 0.3333, 0.1222], ["C", 0.6667, 0.6667, 0.1222], ["C", 0.8333, 0.0, 0.1222], ["C", 0.6667, 0.1667, 0.1222], ["C", 0.8333, 0.5, 0.1222], ["C", 0.0, 0.8333, 0.1222], ["C", 0.0, 0.3333, 0.1222], ["Si", 0.1667, 0.6667, 0.1629], ["Si", 0.3333, 0.0, 0.1629], ["Si", 0.1667, 0.1667, 0.1629], ["Si", 0.3333, 0.5, 0.1629], ["Si", 0.5, 0.8333, 0.1629], ["Si", 0.5, 0.3333, 0.1629], ["Si", 0.6667, 0.6667, 0.1629], ["Si", 0.8333, 0.0, 0.1629], ["Si", 0.6667, 0.1667, 0.1629], ["Si", 0.8333, 0.5, 0.1629], ["Si", 0.0, 0.8333, 0.1629], ["Si", 0.0, 0.3333, 0.1629], ["C", 1.0, 0.5, 0.1764], ["C", 0.1667, 0.8333, 0.1764], ["C", 0.0, 0.0, 0.1764], ["C", 0.1667, 0.3333, 0.1764], ["C", 0.3333, 0.6667, 0.1764], ["C", 0.3333, 0.1667, 0.1764], ["C", 0.5, 0.5, 0.1764], ["C", 0.6667, 0.8333, 0.1764], ["C", 0.5, 1.0, 0.1764], ["C", 0.6667, 0.3333, 0.1764], ["C", 0.8333, 0.6667, 0.1764], ["C", 0.8333, 0.1667, 0.1764], ["Si", 1.0, 0.5, 0.2172], ["Si", 0.1667, 0.8333, 0.2172], ["Si", 0.0, 0.0, 0.2172], ["Si", 0.1667, 0.3333, 0.2172], ["Si", 0.3333, 0.6667, 0.2172], ["Si", 0.3333, 0.1667, 0.2172], ["Si", 0.5, 0.5, 0.2172], ["Si", 0.6667, 0.8333, 0.2172], ["Si", 0.5, 1.0, 0.2172], ["Si", 0.6667, 0.3333, 0.2172], ["Si", 0.8333, 0.6667, 0.2172], ["Si", 0.8333, 0.1667, 0.2172], ["C", 0.1667, 0.6667, 0.2308], ["C", 0.3333, 0.0, 0.2308], ["C", 0.1667, 0.1667, 0.2308], ["C", 0.3333, 0.5, 0.2308], ["C", 0.5, 0.8333, 0.2308], ["C", 0.5, 0.3333, 0.2308], ["C", 0.6667, 0.6667, 0.2308], ["C", 0.8333, 0.0, 0.2308], ["C", 0.6667, 0.1667, 0.2308], ["C", 0.8333, 0.5, 0.2308], ["C", 0.0, 0.8333, 0.2308], ["C", 0.0, 0.3333, 0.2308], ["H", 0.1667, 0.6667, 0.2539], ["H", 0.3333, 0.0, 0.2539], ["H", 0.1667, 0.1667, 0.2539], ["H", 0.3333, 0.5, 0.2539], ["H", 0.5, 0.8333, 0.2539], ["H", 0.5, 0.3333, 0.2539], ["H", 0.6667, 0.6667, 0.2539], ["H", 0.8333, 0.0, 0.2539], ["H", 0.6667, 0.1667, 0.2539], ["H", 0.8333, 0.5, 0.2539], ["H", 0.0, 0.8333, 0.2539], ["H", 0.0, 0.3333, 0.2539], ["B", 0.8781, 0.1423, 0.7344], ["O", 0.8655, 0.664, 0.8266], ["O", 0.336, 0.2806, 0.6674], ["B", 0.53, 0.0919, 0.8497], ["O", 0.5016, 0.9323, 0.7227], ["O", 0.6441, 0.2232, 0.7061], ["O", 0.9346, 0.8703, 0.6687], ["O", 0.4883, 0.0095, 0.6252], ["O", 0.6606, 0.7341, 0.7164], ["Si", 0.9702, 0.4357, 0.7407], ["O", 0.3027, 0.9124, 0.931], ["O", 0.6493, 0.2095, 0.8386], ["B", 0.9817, 0.6625, 0.8379], ["B", 0.9066, 0.478, 0.7964], ["B", 0.9452, 0.9906, 0.8184], ["B", 0.0265, 0.4922, 0.9057], ["O", 0.1367, 0.6273, 0.9015], ["O", 0.675, 0.3543, 0.6267], ["O", 0.3734, 0.4469, 0.8038], ["B", 0.7557, 0.354, 0.9031], ["B", 0.1722, 0.6926, 0.8733], ["Si", 0.2902, 0.1688, 0.7463], ["B", 0.2404, 0.5418, 0.713], ["O", 0.2154, 0.1631, 0.8758], ["O", 0.0547, 0.7159, 0.8619], ["O", 0.6757, 0.3151, 0.9662], ["Si", 0.3211, 0.3624, 0.695], ["O", 0.2451, 0.8024, 0.716], ["O", 0.5829, 0.0164, 0.6703], ["O", 0.8923, 0.4479, 0.8937], ["O", 0.2461, 0.3615, 0.8483], ["O", 0.9825, 0.1195, 0.6621], ["O", 0.0162, 0.5519, 0.6273], ["B", 0.4323, 0.3304, 0.9509], ["O", 0.2892, 0.0231, 0.7365], ["O", 0.1246, 0.302, 0.6265], ["O", 0.7781, 0.0731, 0.713], ["Si", 0.4126, 0.8595, 0.9423], ["O", 0.9822, 0.9542, 0.8792], ["B", 0.5724, 0.4131, 0.7525], ["O", 0.9334, 0.0326, 0.7912], ["O", 0.4526, 0.3233, 0.9226], ["O", 0.9921, 0.9833, 0.6241], ["O", 0.1225, 0.8222, 0.9657], ["O", 0.6483, 0.3714, 0.8909], ["O", 0.6629, 0.4501, 0.7295], ["O", 0.4539, 0.2783, 0.7569], ["B", 0.3738, 0.8066, 0.7188], ["O", 0.6061, 0.5168, 0.7731], ["B", 0.1241, 0.5338, 0.8296], ["B", 0.365, 0.1879, 0.6527], ["O", 0.1395, 0.506, 0.7335], ["B", 0.2623, 0.4204, 0.8219], ["O", 0.2543, 0.2475, 0.7206], ["O", 0.0179, 0.4872, 0.9654], ["O", 0.4449, 0.3772, 0.8741], ["O", 0.3077, 0.8281, 0.8731], ["O", 0.8283, 0.8679, 0.8285], ["B", 0.7345, 0.4817, 0.6428], ["O", 0.1425, 0.3477, 0.9643], ["O", 0.8972, 0.4631, 0.7125], ["O", 0.4996, 0.5267, 0.626], ["Si", 0.7287, 0.3981, 0.7039], ["B", 0.0714, 0.4096, 0.9505], ["O", 0.4876, 0.4634, 0.9646], ["O", 0.9646, 0.5149, 0.7701], ["B", 0.2878, 0.9396, 0.8246], ["O", 0.9668, 0.9749, 0.9656], ["O", 0.4791, 0.4953, 0.7042], ["O", 0.632, 0.6344, 0.8237], ["B", 0.4367, 0.8957, 0.8861], ["Si", 0.5405, 0.4865, 0.8057], ["B", 0.7379, 0.2459, 0.9515], ["B", 0.552, 0.6388, 0.6982], ["O", 0.77, 0.3761, 0.8015], ["O", 0.8236, 0.6846, 0.9655], ["O", 0.9666, 0.0917, 0.7422], ["O", 0.0854, 0.8952, 0.9185], ["O", 0.2269, 0.4443, 0.6918], ["O", 0.4004, 0.0524, 0.8353], ["Si", 0.8251, 0.8287, 0.9525], ["B", 0.0871, 0.0629, 0.8635], ["O", 0.3245, 0.1652, 0.6246], ["O", 0.4293, 0.1171, 0.6649], ["O", 0.1547, 0.814, 0.6252], ["O", 0.1249, 0.9195, 0.6981], ["O", 0.3641, 0.674, 0.6265], ["Si", 0.5108, 0.6766, 0.6389], ["B", 0.3035, 0.3011, 0.866], ["O", 0.5432, 0.0223, 0.8727], ["O", 0.8636, 0.1794, 0.6262], ["O", 0.1854, 0.8468, 0.8107], ["O", 0.5535, 0.3533, 0.82], ["B", 0.9718, 0.8946, 0.9054], ["O", 0.4805, 0.8549, 0.9114], ["B", 0.0307, 0.8287, 0.6781], ["O", 0.3498, 0.1998, 0.965], ["B", 0.1669, 0.8759, 0.9384], ["O", 0.7257, 0.4688, 0.6723], ["O", 0.6512, 0.8176, 0.6247], ["O", 0.051, 0.3969, 0.9219], ["B", 0.9924, 0.205, 0.6387], ["O", 0.8118, 0.1867, 0.9655], ["O", 0.0302, 0.7061, 0.6675], ["B", 0.5163, 0.3564, 0.8965], ["B", 0.6563, 0.3144, 0.8207], ["O", 0.8363, 0.8331, 0.9181], ["O", 0.5168, 0.9903, 0.9649], ["O", 0.1915, 0.5949, 0.8536], ["B", 0.0244, 0.0855, 0.7683], ["O", 0.8856, 0.779, 0.7431], ["O", 0.6808, 0.8283, 0.965], ["O", 0.3675, 0.6748, 0.7152], ["O", 0.8917, 0.2645, 0.7474], ["B", 0.7776, 0.7249, 0.8268], ["B", 0.0656, 0.688, 0.6403], ["B", 0.9674, 0.9903, 0.6529], ["O", 0.0018, 0.5516, 0.8211], ["B", 0.7737, 0.7523, 0.7307], ["O", 0.795, 0.6143, 0.6276], ["B", 0.2186, 0.915, 0.7174], ["B", 0.5003, 0.0502, 0.6533], ["O", 0.1583, 0.4534, 0.8122], ["Si", 0.6273, 0.0637, 0.7039], ["O", 0.5369, 0.6924, 0.6725], ["O", 0.0646, 0.0751, 0.8348], ["O", 0.1684, 0.1285, 0.771], ["O", 0.7319, 0.2466, 0.9224], ["O", 0.3454, 0.7111, 0.9626]]}, "structure_after_r2scan": {"lattice_angstrom": [[9.228, 5.328, 0.0], [-9.228, 5.328, 0.0], [0.0, 0.0, 46.366]], "sites_fractional": [["Si", 0.0059, 0.5092, 0.5917], ["Si", 0.1673, 0.8313, 0.59], ["Si", 0.9992, 0.9948, 0.5899], ["Si", 0.1623, 0.3306, 0.591], ["Si", 0.3375, 0.6686, 0.5906], ["Si", 0.3327, 0.1648, 0.5907], ["Si", 0.4992, 0.502, 0.5909], ["Si", 0.6681, 0.8346, 0.5893], ["Si", 0.5, 0.0007, 0.5909], ["Si", 0.6705, 0.3364, 0.5913], ["Si", 0.8262, 0.6562, 0.5925], ["Si", 0.8396, 0.1704, 0.5913], ["C", 0.1719, 0.6681, 0.5769], ["C", 0.333, 0.9993, 0.5773], ["C", 0.166, 0.1652, 0.5775], ["C", 0.3308, 0.4973, 0.5778], ["C", 0.5014, 0.8358, 0.5767], ["C", 0.501, 0.3344, 0.5786], ["C", 0.6674, 0.6659, 0.5771], ["C", 0.835, 0.0015, 0.5774], ["C", 0.6694, 0.1681, 0.5789], ["C", 0.8357, 0.4994, 0.5773], ["C", 0.9962, 0.8262, 0.578], ["C", 0.0012, 0.339, 0.5777], ["Si", 0.1678, 0.6665, 0.5365], ["Si", 0.3329, 0.9994, 0.5367], ["Si", 0.1666, 0.1664, 0.5368], ["Si", 0.3323, 0.4991, 0.5369], ["Si", 0.4998, 0.8338, 0.5365], ["Si", 0.5002, 0.3339, 0.5371], ["Si", 0.6673, 0.6663, 0.5367], ["Si", 0.8334, 0.0003, 0.5366], ["Si", 0.6676, 0.1671, 0.5373], ["Si", 0.834, 0.5, 0.5368], ["Si", 0.9984, 0.831, 0.537], ["Si", 0.0001, 0.335, 0.5369], ["C", 0.1667, 0.5, 0.5233], ["C", 0.3333, 0.8333, 0.5233], ["C", 0.1667, 1.0, 0.5233], ["C", 0.3333, 0.3333, 0.5233], ["C", 0.5, 0.6667, 0.5233], ["C", 0.5, 0.1667, 0.5233], ["C", 0.6667, 0.5, 0.5233], ["C", 0.8333, 0.8333, 0.5233], ["C", 0.6667, 1.0, 0.5233], ["C", 0.8333, 0.3333, 0.5233], ["C", 0.0, 0.6667, 0.5233], ["C", 0.0, 0.1667, 0.5233], ["Si", 0.1667, 0.5, 0.4824], ["Si", 0.3333, 0.8333, 0.4824], ["Si", 0.1667, 1.0, 0.4824], ["Si", 0.3333, 0.3333, 0.4824], ["Si", 0.5, 0.6667, 0.4824], ["Si", 0.5, 0.1667, 0.4824], ["Si", 0.6667, 0.5, 0.4824], ["Si", 0.8333, 0.8333, 0.4824], ["Si", 0.6667, 1.0, 0.4824], ["Si", 0.8333, 0.3333, 0.4824], ["Si", 0.0, 0.6667, 0.4824], ["Si", 0.0, 0.1667, 0.4824], ["C", 0.1667, 0.6667, 0.4688], ["C", 0.3333, 0.0, 0.4688], ["C", 0.1667, 0.1667, 0.4688], ["C", 0.3333, 0.5, 0.4688], ["C", 0.5, 0.8333, 0.4688], ["C", 0.5, 0.3333, 0.4688], ["C", 0.6667, 0.6667, 0.4688], ["C", 0.8333, 0.0, 0.4688], ["C", 0.6667, 0.1667, 0.4688], ["C", 0.8333, 0.5, 0.4688], ["C", 0.0, 0.8333, 0.4688], ["C", 0.0, 0.3333, 0.4688], ["Si", 0.1667, 0.6667, 0.4281], ["Si", 0.3333, 0.0, 0.4281], ["Si", 0.1667, 0.1667, 0.4281], ["Si", 0.3333, 0.5, 0.4281], ["Si", 0.5, 0.8333, 0.4281], ["Si", 0.5, 0.3333, 0.4281], ["Si", 0.6667, 0.6667, 0.4281], ["Si", 0.8333, 0.0, 0.4281], ["Si", 0.6667, 0.1667, 0.4281], ["Si", 0.8333, 0.5, 0.4281], ["Si", 0.0, 0.8333, 0.4281], ["Si", 0.0, 0.3333, 0.4281], ["C", 1.0, 0.5, 0.4147], ["C", 0.1667, 0.8333, 0.4147], ["C", 0.0, 0.0, 0.4147], ["C", 0.1667, 0.3333, 0.4147], ["C", 0.3333, 0.6667, 0.4147], ["C", 0.3333, 0.1667, 0.4147], ["C", 0.5, 0.5, 0.4147], ["C", 0.6667, 0.8333, 0.4147], ["C", 0.5, 1.0, 0.4147], ["C", 0.6667, 0.3333, 0.4147], ["C", 0.8333, 0.6667, 0.4147], ["C", 0.8333, 0.1667, 0.4147], ["Si", 1.0, 0.5, 0.3738], ["Si", 0.1667, 0.8333, 0.3738], ["Si", 0.0, 0.0, 0.3738], ["Si", 0.1667, 0.3333, 0.3738], ["Si", 0.3333, 0.6667, 0.3738], ["Si", 0.3333, 0.1667, 0.3738], ["Si", 0.5, 0.5, 0.3738], ["Si", 0.6667, 0.8333, 0.3738], ["Si", 0.5, 1.0, 0.3738], ["Si", 0.6667, 0.3333, 0.3738], ["Si", 0.8333, 0.6667, 0.3738], ["Si", 0.8333, 0.1667, 0.3738], ["C", 0.1667, 0.6667, 0.3602], ["C", 0.3333, 0.0, 0.3602], ["C", 0.1667, 0.1667, 0.3602], ["C", 0.3333, 0.5, 0.3602], ["C", 0.5, 0.8333, 0.3602], ["C", 0.5, 0.3333, 0.3602], ["C", 0.6667, 0.6667, 0.3602], ["C", 0.8333, 0.0, 0.3602], ["C", 0.6667, 0.1667, 0.3602], ["C", 0.8333, 0.5, 0.3602], ["C", 0.0, 0.8333, 0.3602], ["C", 0.0, 0.3333, 0.3602], ["H", 0.1667, 0.6667, 0.3371], ["H", 0.3333, 0.0, 0.3371], ["H", 0.1667, 0.1667, 0.3371], ["H", 0.3333, 0.5, 0.3371], ["H", 0.5, 0.8333, 0.3371], ["H", 0.5, 0.3333, 0.3371], ["H", 0.6667, 0.6667, 0.3371], ["H", 0.8333, 0.0, 0.3371], ["H", 0.6667, 0.1667, 0.3371], ["H", 0.8333, 0.5, 0.3371], ["H", 0.0, 0.8333, 0.3371], ["H", 0.0, 0.3333, 0.3371], ["Si", 0.0039, 0.4991, 0.0003], ["Si", 0.1604, 0.8331, 0.0002], ["Si", 0.9963, 0.9988, 0.0004], ["Si", 0.1614, 0.3347, 0.9999], ["Si", 0.3354, 0.6727, 0.9989], ["Si", 0.3362, 0.1713, 0.9997], ["Si", 0.4977, 0.4943, 0.9997], ["Si", 0.6668, 0.8324, 0.0004], ["Si", 0.5003, 0.9977, 0.0001], ["Si", 0.6679, 0.3301, 0.0011], ["Si", 0.8317, 0.6677, 0.0003], ["Si", 0.8282, 0.1683, 0.0008], ["C", 0.1674, 0.6689, 0.0131], ["C", 0.332, 0.0004, 0.0121], ["C", 0.1657, 0.1677, 0.0121], ["C", 0.3324, 0.5017, 0.0119], ["C", 0.5012, 0.833, 0.0137], ["C", 0.5024, 0.3329, 0.0143], ["C", 0.6628, 0.6633, 0.0135], ["C", 0.8315, 0.0021, 0.0136], ["C", 0.6624, 0.1635, 0.0148], ["C", 0.8355, 0.5012, 0.0123], ["C", 0.9972, 0.8336, 0.0146], ["C", 0.9969, 0.3316, 0.0147], ["Si", 0.1669, 0.667, 0.054], ["Si", 0.3332, 0.0003, 0.0537], ["Si", 0.1662, 0.1667, 0.0537], ["Si", 0.3333, 0.5009, 0.0536], ["Si", 0.5004, 0.833, 0.0543], ["Si", 0.5007, 0.3332, 0.0545], ["Si", 0.6655, 0.6656, 0.0542], ["Si", 0.8329, 0.0006, 0.0543], ["Si", 0.6655, 0.1655, 0.0548], ["Si", 0.834, 0.5006, 0.0539], ["Si", 0.9993, 0.8332, 0.0546], ["Si", 0.9993, 0.3327, 0.0547], ["C", 0.1667, 0.5, 0.0678], ["C", 0.3333, 0.8333, 0.0678], ["C", 0.1667, 1.0, 0.0678], ["C", 0.3333, 0.3333, 0.0678], ["C", 0.5, 0.6667, 0.0678], ["C", 0.5, 0.1667, 0.0678], ["C", 0.6667, 0.5, 0.0678], ["C", 0.8333, 0.8333, 0.0678], ["C", 0.6667, 1.0, 0.0678], ["C", 0.8333, 0.3333, 0.0678], ["C", 0.0, 0.6667, 0.0678], ["C", 0.0, 0.1667, 0.0678], ["Si", 0.1667, 0.5, 0.1086], ["Si", 0.3333, 0.8333, 0.1086], ["Si", 0.1667, 1.0, 0.1086], ["Si", 0.3333, 0.3333, 0.1086], ["Si", 0.5, 0.6667, 0.1086], ["Si", 0.5, 0.1667, 0.1086], ["Si", 0.6667, 0.5, 0.1086], ["Si", 0.8333, 0.8333, 0.1086], ["Si", 0.6667, 1.0, 0.1086], ["Si", 0.8333, 0.3333, 0.1086], ["Si", 0.0, 0.6667, 0.1086], ["Si", 0.0, 0.1667, 0.1086], ["C", 0.1667, 0.6667, 0.1222], ["C", 0.3333, 0.0, 0.1222], ["C", 0.1667, 0.1667, 0.1222], ["C", 0.3333, 0.5, 0.1222], ["C", 0.5, 0.8333, 0.1222], ["C", 0.5, 0.3333, 0.1222], ["C", 0.6667, 0.6667, 0.1222], ["C", 0.8333, 0.0, 0.1222], ["C", 0.6667, 0.1667, 0.1222], ["C", 0.8333, 0.5, 0.1222], ["C", 0.0, 0.8333, 0.1222], ["C", 0.0, 0.3333, 0.1222], ["Si", 0.1667, 0.6667, 0.1629], ["Si", 0.3333, 0.0, 0.1629], ["Si", 0.1667, 0.1667, 0.1629], ["Si", 0.3333, 0.5, 0.1629], ["Si", 0.5, 0.8333, 0.1629], ["Si", 0.5, 0.3333, 0.1629], ["Si", 0.6667, 0.6667, 0.1629], ["Si", 0.8333, 0.0, 0.1629], ["Si", 0.6667, 0.1667, 0.1629], ["Si", 0.8333, 0.5, 0.1629], ["Si", 0.0, 0.8333, 0.1629], ["Si", 0.0, 0.3333, 0.1629], ["C", 1.0, 0.5, 0.1764], ["C", 0.1667, 0.8333, 0.1764], ["C", 0.0, 0.0, 0.1764], ["C", 0.1667, 0.3333, 0.1764], ["C", 0.3333, 0.6667, 0.1764], ["C", 0.3333, 0.1667, 0.1764], ["C", 0.5, 0.5, 0.1764], ["C", 0.6667, 0.8333, 0.1764], ["C", 0.5, 1.0, 0.1764], ["C", 0.6667, 0.3333, 0.1764], ["C", 0.8333, 0.6667, 0.1764], ["C", 0.8333, 0.1667, 0.1764], ["Si", 1.0, 0.5, 0.2172], ["Si", 0.1667, 0.8333, 0.2172], ["Si", 0.0, 0.0, 0.2172], ["Si", 0.1667, 0.3333, 0.2172], ["Si", 0.3333, 0.6667, 0.2172], ["Si", 0.3333, 0.1667, 0.2172], ["Si", 0.5, 0.5, 0.2172], ["Si", 0.6667, 0.8333, 0.2172], ["Si", 0.5, 1.0, 0.2172], ["Si", 0.6667, 0.3333, 0.2172], ["Si", 0.8333, 0.6667, 0.2172], ["Si", 0.8333, 0.1667, 0.2172], ["C", 0.1667, 0.6667, 0.2308], ["C", 0.3333, 0.0, 0.2308], ["C", 0.1667, 0.1667, 0.2308], ["C", 0.3333, 0.5, 0.2308], ["C", 0.5, 0.8333, 0.2308], ["C", 0.5, 0.3333, 0.2308], ["C", 0.6667, 0.6667, 0.2308], ["C", 0.8333, 0.0, 0.2308], ["C", 0.6667, 0.1667, 0.2308], ["C", 0.8333, 0.5, 0.2308], ["C", 0.0, 0.8333, 0.2308], ["C", 0.0, 0.3333, 0.2308], ["H", 0.1667, 0.6667, 0.2539], ["H", 0.3333, 0.0, 0.2539], ["H", 0.1667, 0.1667, 0.2539], ["H", 0.3333, 0.5, 0.2539], ["H", 0.5, 0.8333, 0.2539], ["H", 0.5, 0.3333, 0.2539], ["H", 0.6667, 0.6667, 0.2539], ["H", 0.8333, 0.0, 0.2539], ["H", 0.6667, 0.1667, 0.2539], ["H", 0.8333, 0.5, 0.2539], ["H", 0.0, 0.8333, 0.2539], ["H", 0.0, 0.3333, 0.2539], ["B", 0.9346, 0.1487, 0.7298], ["O", 0.9057, 0.6476, 0.8249], ["O", 0.3497, 0.2796, 0.6671], ["B", 0.6047, 0.0524, 0.8489], ["O", 0.5635, 0.9337, 0.722], ["O", 0.6764, 0.2233, 0.7072], ["O", 0.9739, 0.8893, 0.6708], ["O", 0.497, 0.0047, 0.6257], ["O", 0.7058, 0.7491, 0.7084], ["Si", 0.0065, 0.4406, 0.739], ["O", 0.2982, 0.8822, 0.928], ["O", 0.7022, 0.1947, 0.8444], ["B", 0.021, 0.6435, 0.8357], ["B", 0.9363, 0.4547, 0.7965], ["B", 0.969, 0.9519, 0.812], ["B", 0.0413, 0.4877, 0.9043], ["O", 0.162, 0.6132, 0.8984], ["O", 0.6816, 0.3537, 0.6269], ["O", 0.4061, 0.4091, 0.8073], ["B", 0.7706, 0.3596, 0.9027], ["B", 0.214, 0.6763, 0.8706], ["Si", 0.3449, 0.1546, 0.7446], ["B", 0.2834, 0.552, 0.7174], ["O", 0.2175, 0.1108, 0.8733], ["O", 0.1109, 0.7155, 0.8565], ["O", 0.6779, 0.3143, 0.9659], ["Si", 0.3652, 0.369, 0.6959], ["O", 0.321, 0.8181, 0.7041], ["O", 0.6148, 0.0291, 0.6691], ["O", 0.9079, 0.4552, 0.8931], ["O", 0.2398, 0.3076, 0.8463], ["O", 0.002, 0.1275, 0.6617], ["O", 0.0201, 0.5487, 0.6271], ["B", 0.4388, 0.3311, 0.9508], ["O", 0.3524, 0.0198, 0.7307], ["O", 0.1334, 0.3093, 0.6263], ["O", 0.8298, 0.0903, 0.709], ["Si", 0.4146, 0.8466, 0.9429], ["O", 0.979, 0.9084, 0.8755], ["B", 0.6094, 0.3931, 0.7555], ["O", 0.9717, 0.0065, 0.7852], ["O", 0.4659, 0.3276, 0.9227], ["O", 0.9926, 0.9784, 0.6243], ["O", 0.1349, 0.8275, 0.9657], ["O", 0.6609, 0.3731, 0.8907], ["O", 0.683, 0.4414, 0.7302], ["O", 0.499, 0.2532, 0.7605], ["B", 0.4352, 0.8123, 0.7163], ["O", 0.6454, 0.4893, 0.7777], ["B", 0.1678, 0.5206, 0.8271], ["B", 0.3821, 0.1886, 0.6526], ["O", 0.1764, 0.5452, 0.7336], ["B", 0.2848, 0.3856, 0.8217], ["O", 0.3314, 0.2621, 0.7223], ["O", 0.0214, 0.4858, 0.9653], ["O", 0.4402, 0.3351, 0.8728], ["O", 0.356, 0.8054, 0.871], ["O", 0.8413, 0.8311, 0.8194], ["B", 0.7471, 0.4805, 0.643], ["O", 0.1435, 0.3439, 0.9648], ["O", 0.9233, 0.4607, 0.712], ["O", 0.5018, 0.5291, 0.6262], ["Si", 0.7548, 0.3978, 0.704], ["B", 0.0738, 0.406, 0.9509], ["O", 0.4895, 0.4628, 0.9647], ["O", 0.9762, 0.495, 0.7694], ["B", 0.4115, 0.8577, 0.8168], ["O", 0.9705, 0.9762, 0.9654], ["O", 0.5276, 0.5065, 0.698], ["O", 0.6628, 0.593, 0.829], ["B", 0.4766, 0.8713, 0.887], ["Si", 0.5724, 0.4482, 0.8099], ["B", 0.7441, 0.2487, 0.9515], ["B", 0.5822, 0.6496, 0.6938], ["O", 0.8073, 0.3468, 0.8043], ["O", 0.8279, 0.688, 0.9652], ["O", 0.0125, 0.0841, 0.7372], ["O", 0.0782, 0.8674, 0.9178], ["O", 0.2614, 0.44, 0.6994], ["O", 0.5234, 0.9795, 0.8246], ["Si", 0.8291, 0.8318, 0.9521], ["B", 0.0927, 0.0096, 0.8599], ["O", 0.3296, 0.1548, 0.6253], ["O", 0.461, 0.1318, 0.6647], ["O", 0.159, 0.8118, 0.6251], ["O", 0.1833, 0.9312, 0.6931], ["O", 0.3636, 0.6743, 0.626], ["Si", 0.5106, 0.679, 0.6381], ["B", 0.3009, 0.2512, 0.8644], ["O", 0.5959, 0.9917, 0.8748], ["O", 0.8716, 0.1789, 0.6264], ["O", 0.3131, 0.7544, 0.8041], ["O", 0.5878, 0.3149, 0.8233], ["B", 0.9688, 0.8713, 0.904], ["O", 0.4985, 0.838, 0.9147], ["B", 0.0657, 0.8375, 0.6775], ["O", 0.3546, 0.1998, 0.9647], ["B", 0.1687, 0.8595, 0.9372], ["O", 0.7485, 0.466, 0.6726], ["O", 0.6528, 0.8185, 0.6244], ["O", 0.055, 0.3916, 0.9222], ["B", 0.0029, 0.2092, 0.6384], ["O", 0.813, 0.1853, 0.9657], ["O", 0.0426, 0.7043, 0.6677], ["B", 0.5226, 0.3424, 0.8962], ["B", 0.6979, 0.2861, 0.8244], ["O", 0.8405, 0.8363, 0.9176], ["O", 0.5079, 0.9841, 0.9648], ["O", 0.2258, 0.5691, 0.8526], ["B", 0.0655, 0.0634, 0.7627], ["O", 0.9297, 0.7577, 0.7287], ["O", 0.6847, 0.8303, 0.9649], ["O", 0.4183, 0.6763, 0.7206], ["O", 0.9648, 0.2745, 0.7436], ["B", 0.8054, 0.6939, 0.8254], ["B", 0.0733, 0.685, 0.6401], ["B", 0.9892, 0.9985, 0.6534], ["O", 0.0411, 0.5349, 0.8194], ["B", 0.8191, 0.7508, 0.7194], ["O", 0.8011, 0.6135, 0.6281], ["B", 0.2846, 0.922, 0.7093], ["B", 0.525, 0.0576, 0.653], ["O", 0.1977, 0.4358, 0.8099], ["Si", 0.6726, 0.0716, 0.7022], ["O", 0.5333, 0.6997, 0.6718], ["O", 0.0828, 0.0184, 0.8305], ["O", 0.2056, 0.0931, 0.7657], ["O", 0.7474, 0.2546, 0.9224], ["O", 0.3468, 0.7015, 0.9635]]}, "definitions": "The barrier for holes is the channel's valence edge less the insulator's, and that for electrons is the insulator's conduction edge less the channel's. By our own rule, the glass's valence edge passes over one filled level for every 20 anions, which in oxides usually puts it 0.2 to 0.7 eV under the highest, and with nitrogen can put it further. Its conduction edge passes over up to as many empty levels that are spread over fewer than ten atoms.", "run_times": ["r²SCAN and HSE06 on the channel's crystal (8 atoms): 8 s on 16 vCPUs (Intel Xeon).", "melt, quench and vibrations of the glass with PET-MAD, 6 runs (130 atoms): 3,027 to 3,882 s each on 4 vCPUs (AMD EPYC).", "r²SCAN relaxation of the glass in the DFT code, 6 runs (130 atoms): 197 to 810 s each on 16 vCPUs (AMD EPYC, Intel Xeon).", "levels of the glass in the DFT code, once with HSE06 and twice with dielectric-dependent PBE0, 6 runs (130 atoms): 247 to 446 s each on 16 vCPUs (AMD EPYC).", "melt and quench of the insulator on the channel with PET-MAD, 10 runs (297 atoms): 1,254 to 2,133 s each on 16 vCPUs (AMD EPYC, Intel Xeon).", "r²SCAN relaxation of the stack in the DFT code, 10 runs (393 atoms): 290 to 465 s each on 16 vCPUs (Intel Xeon)."]}